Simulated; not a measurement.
{"series": "Capture at the levels of Zr_Si–Cu_i in α-quartz SiO₂", "what_changes": "the charge", "about": "These values are gathered from the members' own records, and the series may have further members that aren't given here. A pair of members is compared in the methods that have both. The methods disagree on it if two put it in opposite orders, each by more than any stated margin, and it's otherwise too close to tell if one is within that margin. Signs are counted likewise. A percentage is null where the mean size is within the margin. Agreement between methods doesn't show that they're right.", "quantities": [{"quantity": "the level above the valence band, in eV", "methods_and_checks": ["DFT, in supercells of 120 to 224 sites, with the screened hybrid HSE06, r²SCAN with 1/ε∞ of exact exchange (DD-r²SCAN), the middle-range hybrid HISS and plain r²SCAN. Each has its own band edges and its own curves, along the line between the two charges' minima. A small v is a vacancy. HSE06's levels passed their lab check, missing 55 measured ones, mostly in Si, Ge and GaN, by 0.13 eV on average (10% of the gap), while HISS's and r²SCAN's failed it. HSE06's differences within a host missed by 0.14 eV, nearly their own mean size, its only three in oxides were about 0.4 eV too shallow, and no gate oxide or silicon nitride was checked."], "members": [{"member": "(+2/+1)", "note": "Its own record has further notes.", "HSE06": 1.54, "DD-r²SCAN": 3.62, "HISS": 2.15, "r²SCAN": 0.7}, {"member": "(+1/0)", "note": "0 is never the stable charge. Its own record has further notes.", "HSE06": 6.08, "DD-r²SCAN": 7.87, "HISS": 6.89}], "agreement": {"margin": 0.03, "all methods": {"on_each_member's_sign": {"agree": 2, "disagree": 0}, "on_each_pair's_order": {"agree": 1, "disagree": 0}}, "DD-r²SCAN against HSE06": {"on_each_member's_sign": {"agree": 2, "disagree": 0}, "on_each_pair's_order": {"agree": 1, "disagree": 0}, "mean_difference": 1.94, "mean_absolute_difference_as_percent_of_the_mean_size": 50.8, "mean_absolute_difference_in_changes_between_members_as_percent_of_their_mean_size": 6.4}, "HISS against HSE06": {"on_each_member's_sign": {"agree": 2, "disagree": 0}, "on_each_pair's_order": {"agree": 1, "disagree": 0}, "mean_difference": 0.71, "mean_absolute_difference_as_percent_of_the_mean_size": 18.6, "mean_absolute_difference_in_changes_between_members_as_percent_of_their_mean_size": 4.4}}}, {"quantity": "the mean of the two charges' relaxation energies, in eV", "methods_and_checks": ["DFT, in supercells of 120 to 224 sites, with the screened hybrid HSE06, r²SCAN with 1/ε∞ of exact exchange (DD-r²SCAN), the middle-range hybrid HISS and plain r²SCAN. Each has its own band edges and its own curves, along the line between the two charges' minima. A small v is a vacancy. These missed their lab check: 20 in HSE06, mostly in GaN, were too large by 0.17 eV on average (53% of their mean), as an offset and not a factor, though changes within a host were good to 28%."], "members": [{"member": "(+2/+1)", "note": "Its own record has further notes. r²SCAN's rests on an extended curve.", "HSE06": 1.44, "DD-r²SCAN": 1.52, "HISS": 1.53, "r²SCAN": 1.31}, {"member": "(+1/0)", "note": "0 is never the stable charge. Its own record has further notes.", "HSE06": 1.83, "DD-r²SCAN": 1.91, "HISS": 1.85}], "agreement": {"margin": 0.03, "all methods": {"on_each_member's_sign": {"agree": 2, "disagree": 0}, "on_each_pair's_order": {"agree": 1, "disagree": 0}}, "DD-r²SCAN against HSE06": {"on_each_member's_sign": {"agree": 2, "disagree": 0}, "on_each_pair's_order": {"agree": 1, "disagree": 0}, "mean_difference": 0.08, "mean_absolute_difference_as_percent_of_the_mean_size": 4.9, "mean_absolute_difference_in_changes_between_members_as_percent_of_their_mean_size": 0.0}, "HISS against HSE06": {"on_each_member's_sign": {"agree": 2, "disagree": 0}, "on_each_pair's_order": {"agree": 1, "disagree": 0}, "mean_difference": 0.055, "mean_absolute_difference_as_percent_of_the_mean_size": 3.4, "mean_absolute_difference_in_changes_between_members_as_percent_of_their_mean_size": 17.9}}}]}